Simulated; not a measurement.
{"material": "amorphous SiO₂/largely crystalline HfO₂ with an oxide layer of 50% Ca and 50% Mg, at 10.9×10¹⁴ cations/cm²", "family": "thinner and thicker dipole layers between amorphous silica and largely crystalline hafnia", "design": {"dopant": "Ca", "codopant": "Mg", "share": 50, "cations": 12}, "added_cations_1e14_per_cm2": {"Ca": 5.44, "Mg": 5.44}, "method": "Learned potentials made this structure. NEP89 quenched the two films, and PET-MAD relaxed them, and then, with every mass set to 25 u, melted the middle of the stack at 5000 K, held it at 3200 K for 4.5 ps, cooled it to 1400 K in 9 ps and then to 100 K, and relaxed it. r²SCAN at 500 eV (PAW, Γ point, dipole correction) then relaxed it for up to 12 steps, towards 0.12 eV/Å. Atoms tagged 0 stayed where the potentials put them, and those tagged 2 moved as one body. The undoped stacks' and crystalline oxides' values were calculated beforehand in the DFT code, with the same PAW files. A threshold shift is the vacuum step of a blank, which is the same stack with a layer of HfO₂, less this stack's. The blank's layer has as many cations as this one. What HSE06 adds to the blank is taken from a blank with eight. No cell was tested for whether bonds still join the silica to the hafnia.", "check_against_measurements": "At this dose the method failed its check. With La, Al and Y, mean shifts from the blank were 0.37 V off, where predicting no shift gives 0.29, though the three came out in the measured order. From the stack with no layer, which wasn't the check's zero, they were 0.20 V off. The measured values were interpolated or scaled from other doses, and the other elements and quantities are unchecked at this one. No measured shift was compared for Ca. Measured with Mg alone, in other stacks: −0.2 V (Ritzenthaler et al., ICICDT 2015) and −0.5 V (Sato et al., VLSI Symposium 2008), both at unknown doses.", "limits": "There is no silicon channel, gate metal or fixed charge, and the layer was put at the interface by hand. The potentials have no explicit long-range electrostatics. PET-MAD's energies favour large dipoles more than r²SCAN's do, so it probably exaggerates differences between layers. The slab's free faces can set its gap. The melt's height is fixed by an assumed volume for each oxide, which the added thickness mostly repeats.", "note": "This is one small glass. Its step scatters from glass to glass by 0.6 to 1.2 V, depending on the layer, so only the mean of many is a prediction. A state's shares are as the DFT code divides it among the atoms, and another division would give other shares.", "zero_of_the_shifts": "The blank only adds HfO₂ to HfO₂, which should shift nothing, yet its vacuum step lies 0.41 ± 0.05 V from that of the stack with no layer, for an unknown cause. So the zero of these shifts is unsure by about that much, and those from the blank were mostly more negative than the measured ones.", "threshold_shift_of_all_cells_V": {"mean": -1.0, "standard_error": 0.08, "cells": 127, "mean_from_the_stack_with_no_layer": -0.579}, "r2SCAN": {"vacuum_step_hafnia_less_silica_eV": -0.696, "slab_gap_eV": 3.987, "highest_filled_state_shares": {"Si": 0.0, "O": 0.93, "Hf": 0.02, "Mg": 0.03, "Ca": 0.02}, "lowest_empty_state_shares": {"Si": 0.0, "O": 0.46, "Hf": 0.53, "Mg": 0.0, "Ca": 0.0}, "threshold_shift_V": -0.887, "largest_force_left_eV_per_angstrom": 0.075, "dopants": {"Ca": {"effective_coordination_number": 5.64, "oxygen_bond_angstrom": 2.413, "share_of_its_oxygens_on_Si": 0.38, "share_of_its_oxygens_on_Hf": 0.66}, "Mg": {"effective_coordination_number": 4.27, "oxygen_bond_angstrom": 2.009, "share_of_its_oxygens_on_Si": 0.42, "share_of_its_oxygens_on_Hf": 0.62}}, "Si_O_Si_bridges": 43, "oxygens_on_one_Si": 10, "O_O_bonds": 0}, "structure_from_the_learned_potentials": {"cell_angstrom": [10.5, 10.5, 29.0], "elements": "Si Si O O O O O Si O O Si O O O Si O O O Si O O Si Si O O O O Si O O O O Si O Si O Si O Si O O O O O Si O Si Si Si O O Si Si O O O O O O Si O O O O O Si O Si Si O Si O O O O Hf O Hf Hf Hf O O O O O O Hf Hf Hf O O O Hf Hf Hf O O O O O Hf O O O O Hf Hf O O Hf O Hf O O O Hf Hf O O O Hf Hf O O Hf O Hf Hf O Hf O Hf O O O O O O O O O O O O O Mg O Mg O O O Ca Mg Mg Ca O O O Ca Ca Mg Mg O O O Ca O Ca", "tags": "000111010100000011001001000110110001111011011111100000000101101100010110222122122112112112122112112122221111222212121212121111222122111111112222111111111111111111111111", "positions_angstrom": [[7.484, 8.54, 6.2], [7.099, 0.85, 6.189], [1.597, 6.34, 5.858], [7.452, 1.403, 12.165], [5.548, 4.763, 12.187], [8.092, 9.638, 11.355], [4.735, 9.194, 8.867], [2.942, 7.331, 14.239], [6.748, 2.186, 5.323], [0.044, 0.56, 11.108], [2.865, 2.581, 6.325], [6.34, 3.605, 7.433], [8.898, 7.745, 6.247], [1.711, 3.65, 5.889], [1.023, 4.974, 6.5], [5.766, 0.5, 7.089], [3.16, 0.384, 12.854], [10.231, 3.0, 11.555], [5.43, 6.338, 5.964], [4.28, 2.982, 5.685], [9.838, 4.984, 9.918], [6.027, 9.98, 8.339], [9.657, 0.68, 8.019], [7.952, 4.07, 11.435], [5.428, 6.012, 7.579], [2.886, 7.628, 7.815], [1.308, 4.886, 8.102], [3.95, 4.715, 11.56], [1.4, 6.391, 10.393], [9.919, 5.189, 6.308], [6.701, 0.36, 9.551], [3.831, 6.295, 11.13], [6.574, 5.019, 8.216], [10.076, 2.051, 8.814], [5.82, 3.424, 5.892], [1.717, 2.464, 10.151], [6.899, 0.274, 11.174], [2.974, 4.255, 12.729], [2.535, 7.262, 11.138], [6.456, 7.503, 5.534], [3.89, 1.214, 10.224], [10.013, 5.478, 12.56], [7.07, 8.876, 7.749], [2.271, 7.66, 12.705], [6.83, 5.207, 11.23], [6.3, 5.032, 9.757], [9.544, 4.456, 11.434], [4.28, 0.913, 11.802], [9.616, 9.732, 10.724], [3.097, 2.569, 7.925], [2.08, 8.963, 5.729], [1.762, 10.338, 6.559], [2.645, 7.499, 6.21], [8.332, 1.097, 7.209], [2.472, 10.2, 8.003], [7.482, 9.965, 5.389], [10.321, 6.966, 8.259], [2.667, 8.633, 10.262], [4.007, 6.961, 5.521], [0.522, 5.819, 9.191], [4.856, 2.248, 12.469], [2.395, 1.121, 5.805], [9.508, 9.944, 9.108], [3.879, 3.86, 10.175], [0.201, 0.15, 6.889], [9.241, 6.435, 7.137], [7.943, 5.784, 7.829], [0.218, 2.02, 10.356], [3.154, 8.936, 8.737], [10.282, 8.574, 11.618], [3.194, 2.529, 9.546], [5.884, 4.93, 5.236], [5.527, 4.24, 21.747], [5.53, 7.741, 21.741], [8.055, 0.747, 21.941], [0.64, 7.64, 19.49], [8.052, 7.745, 21.938], [4.271, 0.74, 23.324], [5.227, 0.572, 19.619], [9.52, 4.243, 23.336], [2.801, 7.737, 21.932], [4.217, 8.886, 19.211], [7.2, 7.899, 17.817], [0.28, 0.753, 21.743], [2.154, 6.265, 20.157], [10.05, 3.722, 15.818], [4.272, 4.238, 23.33], [5.862, 1.617, 16.205], [4.142, 7.194, 20.036], [5.561, 2.492, 23.704], [4.868, 3.175, 17.67], [0.276, 4.241, 21.753], [9.521, 7.744, 23.325], [6.466, 6.293, 13.936], [8.156, 4.347, 15.967], [3.121, 2.486, 23.759], [1.429, 9.522, 20.047], [7.457, 4.476, 17.99], [0.312, 9.495, 23.687], [3.867, 0.935, 16.114], [1.689, 9.491, 22.22], [0.279, 7.739, 21.743], [2.805, 0.744, 21.934], [3.122, 9.488, 23.745], [6.951, 5.874, 20.107], [0.732, 0.825, 19.476], [5.926, 4.184, 19.241], [3.406, 1.018, 18.866], [8.371, 5.999, 23.758], [9.524, 0.745, 23.328], [5.532, 0.751, 21.745], [1.685, 2.491, 22.233], [7.627, 4.596, 14.015], [5.56, 9.492, 23.692], [6.283, 0.453, 17.918], [6.937, 5.993, 22.23], [2.835, 2.465, 17.322], [8.052, 4.244, 21.95], [2.708, 3.366, 15.495], [3.122, 5.994, 23.756], [8.286, 6.38, 18.64], [6.939, 9.495, 22.228], [1.116, 1.152, 17.412], [6.056, 0.232, 14.802], [7.923, 9.678, 18.467], [6.266, 2.369, 20.039], [4.27, 7.738, 23.32], [1.684, 5.988, 22.232], [8.374, 9.494, 23.756], [9.696, 1.159, 16.388], [0.311, 5.995, 23.704], [6.937, 2.495, 22.235], [5.579, 3.188, 14.949], [7.921, 2.197, 16.171], [9.407, 0.682, 18.666], [6.767, 9.702, 20.138], [4.621, 5.749, 18.798], [9.248, 8.242, 19.22], [1.36, 2.536, 20.131], [10.193, 0.54, 14.601], [8.373, 2.493, 23.764], [5.56, 5.992, 23.696], [0.313, 2.49, 23.707], [2.801, 4.24, 21.947], [7.88, 7.796, 14.083], [6.629, 2.964, 13.122], [6.48, 6.015, 15.845], [7.983, 7.776, 16.051], [10.212, 5.781, 19.117], [4.477, 6.776, 14.098], [2.082, 4.173, 17.975], [2.864, 9.567, 17.418], [9.062, 7.24, 12.473], [1.15, 4.436, 19.682], [8.032, 10.251, 13.974], [1.482, 7.785, 17.767], [2.044, 6.236, 15.01], [8.613, 9.876, 16.447], [1.066, 4.303, 14.063], [1.172, 9.944, 13.17], [4.175, 10.276, 14.514], [3.859, 2.955, 14.006], [7.301, 6.601, 11.818], [5.451, 10.25, 11.737], [2.935, 8.814, 14.932], [0.776, 5.692, 16.875], [9.019, 6.173, 16.644], [4.33, 5.125, 16.393]]}, "structure_after_r2SCAN": {"cell_angstrom": [10.5, 10.5, 29.0], "elements": "Si Si O O O O O Si O O Si O O O Si O O O Si O O Si Si O O O O Si O O O O Si O Si O Si O Si O O O O O Si O Si Si Si O O Si Si O O O O O O Si O O O O O Si O Si Si O Si O O O O Hf O Hf Hf Hf O O O O O O Hf Hf Hf O O O Hf Hf Hf O O O O O Hf O O O O Hf Hf O O Hf O Hf O O O Hf Hf O O O Hf Hf O O Hf O Hf Hf O Hf O Hf O O O O O O O O O O O O O Mg O Mg O O O Ca Mg Mg Ca O O O Ca Ca Mg Mg O O O Ca O Ca", "tags": "000111010100000011001001000110110001111011011111100000000101101100010110222122122112112112122112112122221111222212121212121111222122111111112222111111111111111111111111", "positions_angstrom": [[7.484, 8.54, 6.2], [7.099, 0.85, 6.189], [1.597, 6.34, 5.858], [7.418, 1.446, 12.097], [5.506, 4.804, 12.128], [8.076, 9.667, 11.326], [4.735, 9.194, 8.867], [2.88, 7.375, 14.149], [6.748, 2.186, 5.323], [0.017, 0.562, 11.087], [2.865, 2.581, 6.325], [6.34, 3.605, 7.433], [8.898, 7.745, 6.247], [1.711, 3.65, 5.889], [1.023, 4.974, 6.5], [5.766, 0.5, 7.089], [3.12, 0.375, 12.731], [10.223, 3.012, 11.545], [5.43, 6.338, 5.964], [4.28, 2.982, 5.685], [9.82, 4.951, 9.867], [6.027, 9.98, 8.339], [9.657, 0.68, 8.019], [7.925, 4.052, 11.361], [5.428, 6.012, 7.579], [2.886, 7.628, 7.815], [1.308, 4.886, 8.102], [3.923, 4.763, 11.482], [1.363, 6.382, 10.384], [9.919, 5.189, 6.308], [6.709, 0.386, 9.512], [3.808, 6.342, 11.053], [6.574, 5.019, 8.216], [10.076, 2.051, 8.814], [5.82, 3.424, 5.892], [1.723, 2.439, 10.176], [6.886, 0.3, 11.129], [2.93, 4.306, 12.631], [2.492, 7.276, 11.096], [6.456, 7.503, 5.534], [3.907, 1.204, 10.135], [9.967, 5.494, 12.497], [7.07, 8.876, 7.749], [2.173, 7.665, 12.644], [6.812, 5.2, 11.184], [6.249, 4.982, 9.735], [9.507, 4.452, 11.386], [4.265, 0.903, 11.716], [9.595, 9.738, 10.696], [3.097, 2.569, 7.925], [2.08, 8.963, 5.729], [1.762, 10.338, 6.559], [2.645, 7.499, 6.21], [8.332, 1.097, 7.209], [2.472, 10.2, 8.003], [7.482, 9.965, 5.389], [10.321, 6.966, 8.259], [2.624, 8.655, 10.243], [4.007, 6.961, 5.521], [0.507, 5.806, 9.179], [4.808, 2.261, 12.356], [2.395, 1.121, 5.805], [9.495, 9.937, 9.082], [3.85, 3.888, 10.114], [0.201, 0.15, 6.889], [9.241, 6.435, 7.137], [7.943, 5.784, 7.829], [0.213, 2.022, 10.354], [3.154, 8.936, 8.737], [10.259, 8.564, 11.557], [3.186, 2.532, 9.532], [5.884, 4.93, 5.236], [5.338, 4.289, 21.506], [5.341, 7.789, 21.499], [7.866, 0.795, 21.7], [0.459, 7.695, 19.265], [7.863, 7.794, 21.697], [4.082, 0.789, 23.083], [5.079, 0.641, 19.403], [9.332, 4.291, 23.095], [2.612, 7.786, 21.69], [4.034, 8.877, 18.948], [7.039, 7.954, 17.597], [0.091, 0.802, 21.502], [1.978, 6.318, 19.907], [9.942, 3.76, 15.663], [4.083, 4.287, 23.089], [5.739, 1.672, 16.04], [3.976, 7.219, 19.808], [5.372, 2.541, 23.463], [4.713, 3.204, 17.486], [0.088, 4.289, 21.512], [9.332, 7.792, 23.084], [6.384, 6.361, 13.807], [8.044, 4.381, 15.802], [2.932, 2.535, 23.518], [1.258, 9.565, 19.814], [7.32, 4.501, 17.805], [0.124, 9.544, 23.446], [3.751, 0.982, 15.933], [1.5, 9.54, 21.979], [0.09, 7.788, 21.501], [2.616, 0.792, 21.693], [2.933, 9.537, 23.504], [6.759, 5.938, 19.875], [0.559, 0.87, 19.277], [5.768, 4.236, 19.034], [3.248, 1.039, 18.67], [8.182, 6.047, 23.517], [9.335, 0.793, 23.086], [5.343, 0.799, 21.504], [1.496, 2.539, 21.992], [7.55, 4.66, 13.863], [5.371, 9.54, 23.451], [6.155, 0.513, 17.721], [6.748, 6.042, 21.988], [2.689, 2.503, 17.147], [7.863, 4.292, 21.709], [2.566, 3.34, 15.301], [2.933, 6.042, 23.514], [8.121, 6.428, 18.43], [6.75, 9.544, 21.987], [0.98, 1.184, 17.216], [5.955, 0.274, 14.654], [7.761, 9.719, 18.261], [6.112, 2.419, 19.816], [4.081, 7.786, 23.078], [1.496, 6.036, 21.991], [8.185, 9.542, 23.515], [9.584, 1.199, 16.22], [0.122, 6.044, 23.463], [6.748, 2.543, 21.994], [5.466, 3.262, 14.806], [7.804, 2.229, 15.949], [9.25, 0.729, 18.438], [6.575, 9.737, 19.907], [4.444, 5.774, 18.568], [9.065, 8.289, 19.025], [1.194, 2.588, 19.885], [10.117, 0.558, 14.456], [8.184, 2.542, 23.522], [5.372, 6.04, 23.455], [0.124, 2.539, 23.466], [2.612, 4.288, 21.706], [7.803, 7.848, 13.941], [6.556, 2.985, 13.048], [6.355, 6.038, 15.688], [7.919, 7.854, 15.881], [10.043, 5.83, 18.906], [4.431, 6.938, 13.937], [1.937, 4.224, 17.756], [2.667, 9.624, 17.231], [9.02, 7.251, 12.402], [0.982, 4.487, 19.452], [7.944, 10.281, 13.879], [1.24, 7.872, 17.52], [2.079, 6.222, 14.933], [8.486, 9.903, 16.249], [1.001, 4.296, 13.941], [1.126, 9.944, 13.119], [4.097, 10.273, 14.404], [3.766, 2.944, 13.867], [7.292, 6.617, 11.682], [5.445, 10.251, 11.676], [2.795, 8.859, 14.83], [0.631, 5.753, 16.695], [8.888, 6.22, 16.457], [4.172, 5.152, 16.207]]}, "run_times": ["melt and quench of 2 cells with the learned potential PET-MAD, 64 runs (168 atoms): 3,122 to 6,261 s each on 4 vCPUs (AMD EPYC, Intel Xeon).", "r²SCAN relaxation, 127 runs (168 atoms): 114 to 1,164 s each on 16 vCPUs (AMD EPYC, Intel Xeon).", "HSE06 single point, 4 runs (168 atoms): 612 to 856 s each on 16 vCPUs (AMD EPYC, Intel Xeon)."]}